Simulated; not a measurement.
{"formula": "LaNiSb2", "space_group": "I4/mmm", "property": "orbital make-up of the electronic states", "method": {"name": "r²SCAN, with Löwdin's projections of the states", "program": "our DFT code", "known_error": "In our tests on 61 crystals, our DFT code and VASP agreed within 0.05 eV on a centre and 1 point on a share nine times in ten, but another choice of orbitals often changes a share by 10 to 60% of itself, and typically moves a centre by 0.1 eV, or by 0.3 for an early metal's d and 0.7 for a metal's p."}, "notes": ["Our DFT code projects the states on free atoms' orbitals, made orthogonal by Löwdin's method, and our own script averages over energy, so counts and shares are approximate.", "A shell's centre is the mean energy of the middle 80% of its filled states, over all its element's atoms, and its marks are the means around their 10% and 90% points. Its count includes its share of the bonds, so a formally empty shell has one too.", "Energies are from the Fermi level, and states are counted down to −12 eV, or −17 for La 5d, Sb 5s and Sb 5p. A shell may have gaps between its marks, so its centre is a mean and needn't be a level. Weight in a distant band can pull a mark far out, and the centre too.", "Densities of states are of both spins, and are converged to about 5%, except beside narrow peaks and in dips. Those at the Fermi level are averaged over about 0.1 eV, so beside a steep edge they take in its tail.", "The rest of the states lies in shells that aren't named, such as most elements' outer s, or in no orbital, as between the atoms. Most metals' empty p shells aren't projected on, so their neighbours' counts and shares take in part of that weight.", "The d shell of La is wide enough to take in part of the neighbours' states, so its weight in the filled states and at the Fermi level can be too high.", "The f shell of La is empty in the free atom, so its count is mixed in from other states, and its weight in the filled states and at the Fermi level depends much on the projection.", "These states are calculated without spin–orbit coupling, which would split Sb 5p."], "caution": "The crystal's structure or ground state is in some doubt; see the notes after the results.", "structure": {"cell": {"a": 4.431, "c": 20.099}, "sites": [["La", "4e", 0, 0, 0.1284], ["Ni", "4d", 0, 0.5, 0.25], ["Sb", "4c", 0, 0.5, 0], ["Sb", "4e", 0, 0, 0.3117]], "relaxed_in": "r²SCAN", "starting_structure": "a calculated one from the Alexandria database"}, "values": {"filled_shells": {"La 5d": {"electrons_per_atom": 2.2, "centre_eV": -2.68, "lower_mark_eV": null, "upper_mark_eV": -0.4}, "La 4f": {"electrons_per_atom": 0.2, "centre_eV": -1.62, "lower_mark_eV": -4.8, "upper_mark_eV": -0.1}, "Ni 3d": {"electrons_per_atom": 9.0, "centre_eV": -1.7, "lower_mark_eV": -3.2, "upper_mark_eV": -0.6}, "Sb 5s": {"electrons_per_atom": 1.6, "centre_eV": -9.51, "lower_mark_eV": -10.8, "upper_mark_eV": -5.5}, "Sb 5p": {"electrons_per_atom": 3.5, "centre_eV": -2.95, "lower_mark_eV": -5.3, "upper_mark_eV": -0.9}}, "states_at_the_fermi_level_per_eV_per_atom": 0.66, "mean_states_per_eV_per_atom_in_ranges_from_the_fermi_level": {"−1.5 to 0 eV": 1.01, "−0.3 to 0 eV": 0.77, "0 to 0.3 eV": 0.45, "0 to 1.5 eV": 0.36}, "shares_at_the_fermi_level_percent": {"Ni 3d": 35, "Sb 5p": 33, "La 5d": 21, "La 4f": 5, "Sb 5s": 2, "the rest": 4}, "states_at_the_fermi_level_per_eV_per_atom_of_its_element": {"La 5d": 0.56, "La 4f": 0.13, "Ni 3d": 0.92, "Sb 5s": 0.031, "Sb 5p": 0.44}}, "ground_state": {"method": "r²SCAN", "program": "our DFT code", "energy_above_hull_meV_per_atom": 54, "magnetic_order": "none"}, "notes_on_the_results": {"notes": ["Part of La 5d lies far down, among the s bands, which pull its lower mark down to −8.2 eV, so that isn't given as a value.", "Within 1.5 eV of the Fermi level the density of states, per eV and atom and averaged over about 0.1 eV, is highest (2.54) at the lower end of that range. Within 1.5 eV of the Fermi level it is lowest (0.26) at +1.20 eV.", "The remaining notes are on the crystal's structure and ground state.", "Another structure of this formula, one from the Materials Project in space group P4/nmm, lies 10 meV per atom below the crystal."]}, "run_times": {"this_property": ["Our DFT code, r²SCAN single point with density of states (8 atoms, 8×8×8 k-mesh, 15×15×15 k-mesh for the density of states): 27 s on 16 vCPUs (AMD EPYC)."]}}